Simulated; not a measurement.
{"formula": "YSi2", "space_group": "I4_1/amd", "property": "relaxed structure and formation energy", "method": {"name": "r²SCAN", "program": "dft", "known_error": "On alloys and other crystals with few anions or none in our tests, it missed measured formation enthalpies by 0.05 eV per atom and volumes by 1.5% on average."}, "notes": ["A learned potential took the relaxation's first steps, and DFT finished it. No distortion of lower symmetry was looked for, except any that an order of spins or orbitals brings, so the crystal may be unstable against one.", "The hull is built from a list of measured and predicted phases of these elements, in the same method. Most of those were relaxed by a learned potential and then loosely by DFT, which in a few left the potential's cell as it was.", "In our tests the cohesive energies of 22 transition metals missed by 0.4 eV per atom on average, and a compound carries its elements' errors in proportion.", "The states at the Fermi level are averaged over about 0.1 eV.", "The formation energy is relative to hcp Y (ferromagnetic in r²SCAN, unlike the real metal; the moments lower it by about 40 meV per atom) and diamond Si."], "structure": {"origin_choice": 2, "cell": {"a": 3.99, "c": 14.439}, "sites": [["Y", "4a", 0, 0.75, 0.125], ["Si", "8e", 0, 0.25, 0.2925]], "relaxed_in": "r²SCAN", "before_relaxation": {"source": "a calculated one from the Materials Project", "space_group": "I4_1/amd", "origin_choice": 2, "cell": {"a": 3.969, "c": 14.63}, "sites": [["Y", "4a", 0, 0.75, 0.125], ["Si", "8e", 0, 0.25, 0.2926]]}}, "values": {"formation_energy_eV_per_atom": -0.566, "energy_above_hull_meV_per_atom": 78, "cohesive_energy_eV_per_atom": 5.05, "band_gap_eV": 0.0, "states_at_fermi_level_per_eV_per_atom": 0.41, "unenhanced_sommerfeld_coefficient_mJ_per_K2_per_mol_of_atoms": 0.97, "density_g_per_cm3": 4.19, "volume_Å3_per_atom": 19.16, "magnetic_order": "none", "dimensions_of_bonding": 3, "is_polar": false, "nearest_neighbours_Å": {"Si–Si": 2.34, "Y–Si": 3.06}, "neighbours": {"Y": "12 Si (8 at 3.06 and 4 at 3.13 Å)", "Si": "3 Si (2 at 2.34 and 1 at 2.38 Å) and 6 Y (4 at 3.06 and 2 at 3.13 Å)"}, "shortest_distances_of_other_pairs_Å": {"Y–Y": 3.99}, "lowest_mixture_of_other_formulas": [{"formula": "Y3Si5", "space_group": "P-62c", "share_of_atoms": 0.889, "formation_energy_eV_per_atom": -0.725, "structure_is_from": "our own calculations"}, {"formula": "Si", "share_of_atoms": 0.111}], "energy_above_that_mixture_meV_per_atom": 78}, "measured": ["Measured on YSi2 (phase not stated): band gap 0 eV (metallic, no gap).", "Measured: density 4.39 g/cm³ (tetragonal, theoretical density).", "Measured on YSi2 (P6/mmm): volume 17.53 Å³/atom (diffraction).", "Measured on YSi2 (P6/mmm): volume 17.71 Å³/atom (diffraction)."], "notes_on_the_results": {"notes": ["Learned potentials relaxed some other structures of this formula and put them higher, and DFT didn't calculate them, so one may still be lower. The nearest are in space groups P6/mmm and Cmcm, and are estimated to lie about 15 and 40 meV per atom higher.", "The relaxed crystal is itself among the listed phases, one from the Materials Project, and the Materials Project or the COD lists a sample in its space group.", "No lower state came from starting with parallel or opposed spins."]}, "run_times": {"relaxation_and_ground_state": ["r²SCAN single point, 9 runs (6 atoms): from 3 s (576 k-points, light settings) to 16 s (400 k-points, spin-polarised, light settings) on 4 vCPUs, summing to 82 s.", "r²SCAN single point, 4 runs (12 atoms, spin-polarised, light settings): from 11 s to 35 s (both of those: 288 k-points) on 16 vCPUs (AMD EPYC), summing to 94 s.", "r²SCAN relaxation (6 atoms, 400 k-points, 5 steps): 15 s on 4 vCPUs (AMD EPYC).", "r²SCAN single point with band energies (6 atoms, 400 k-points, bands at 172 k-points): 7 s on 4 vCPUs (AMD EPYC).", "Together these used 32 vCPU-minutes."]}}